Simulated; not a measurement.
{"formula": "CuZnNiF6", "space_group": "P4_2nm", "property": "magnetic ground state among collinear orders", "method": {"name": "r²SCAN+U (U = 2.4 eV on Ni)", "program": "dft", "known_error": "On oxides and halides with a U in our tests, it told rightly whether a magnet has a net moment or is an antiferromagnet in 158 of 184, missed measured ordered moments by 0.3 μB on average, and gave an order to 10 of 11 that really have none. Its competing phases and elements may have used any of our builds. Put on one zero, their energies agreed within 0.13 meV per atom in nine of ten, but about one magnetic run in fifty ended in another state."}, "notes": ["The moments are spins alone, and a site's is that within a sphere whose radius is about 0.4 of its atom's shortest bond.", "A label such as F2 counts that element's sites, in the structure's order."], "caution": "Some of these results are doubtful; see the notes after them.", "structure": {"cell": {"a": 4.611, "c": 9.516}, "sites": [["Cu", "2a", 0, 0, 0], ["Zn", "2a", 0, 0, 0.3319], ["Ni", "2a", 0, 0, 0.6667], ["F", "4c", 0.1979, 0.1979, 0.829], ["F", "4c", 0.2048, 0.2048, 0.5016], ["F", "4c", 0.1999, 0.1999, 0.1683]], "relaxed_in": "r²SCAN+U (U = 2.4 eV on Ni)", "starting_structure": "a calculated one from the Alexandria database"}, "values": {"magnetic_order": "ferrimagnetic", "kind_of_order_is_decided_in_this_method": false, "net_moment_μB_per_formula_unit": 1.0, "magnetisation_T": 0.12, "site_moments_μB": {"Cu": -0.79, "Ni": 1.73, "F2": -0.03}, "list_of_orders": [{"order": "the ground state's order (spins opposed in all of the Cu–Ni pairs at 3.18 Å, all at 3.62 Å and none of the Cu–Cu pairs at 4.61 Å)", "energy_meV_per_magnetic_atom": -12.1}, {"order": "spins opposed in none of the Cu–Ni pairs at 3.18 Å, all at 3.62 Å and none of the Cu–Cu pairs at 4.61 Å", "energy_meV_per_magnetic_atom": -12.0}, {"order": "spins opposed in none of the Cu–Ni pairs at 3.18 Å, half at 3.62 Å and all of the Cu–Cu pairs at 4.61 Å", "energy_meV_per_magnetic_atom": -10.1}, {"order": "parallel spins", "energy_meV_per_magnetic_atom": 0}]}, "ground_state": {"method": "r²SCAN+U", "program": "dft", "energy_above_hull_meV_per_atom": 21}, "notes_on_the_results": {"notes": ["By their coarse meshes of k-points, the list's energies can be several meV off.", "In a separate calculation of its elastic constants at 0 K, a strain lowered the structure's energy, so it came out mechanically unstable. These values are for it undistorted.", "The magnetic order is undecided, since the lowest states are too close to rank with confidence. One of them has opposed spins and no net moment, and the values are for another. Spins are opposed in all of the Cu–Ni pairs at 3.17 Å and in all at 3.63 Å.", "This is the lowest state found from 16 collinear starts. The list's distances and energies, per Cu or Ni atom, are from rougher runs with fewer k-points, on the structure relaxed from parallel spins. With the two compared states relaxed and with the full k-points, this state lies 12.6 meV per Cu or Ni atom below parallel spins. The list leaves out further states, from −8.1 up.", "The crystal has moments on Cu, which has no U, and in our tests on such compounds the gap in r²SCAN+U was typically a third of HSE06's."]}}